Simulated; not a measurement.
{"formula": "Fe2CoSi", "space_group": "F-43m", "property": "relaxed structure and ground state", "method": {"name": "revPBE+D3", "program": "dft", "in_general": "The crystal is relaxed with density functional theory in a plane-wave PAW code, using revPBE+D3, with spin. That is revPBE, a GGA functional, with the D3(BJ) correction for dispersion forces. DFT starts from a learned potential's guess (PET-MAD or PET-OMat) where that lies near the starting structure, and from the starting structure too where the guess goes far. A few collinear magnetic orders are tried wherever a moment survives, and the relaxation keeps the starting symmetry unless such an order lowers it. All this is at 0 K, for perfectly ordered crystals, without zero-point energy, spin–orbit coupling or a Hubbard U."}, "structure": {"cell": {"a": 5.53}, "sites": [["Fe", "4a", 0, 0, 0], ["Fe", "4c", 0.25, 0.25, 0.25], ["Co", "4b", 0.5, 0.5, 0.5], ["Si", "4d", 0.75, 0.75, 0.75]], "relaxed_in": "revPBE+D3", "starting_structure": "a calculated one from the Materials Project", "before_relaxation": {"space_group": "F-43m", "cell": {"a": 5.559}, "sites": [["Fe", "4a", 0, 0, 0], ["Fe", "4c", 0.25, 0.25, 0.25], ["Co", "4b", 0.5, 0.5, 0.5], ["Si", "4d", 0.75, 0.75, 0.75]]}}, "values": {"volume_Å3_per_atom": 10.57, "density_g_per_cm3": 7.81, "formation_energy_eV_per_atom": -0.476, "band_gap_eV": 0.0, "magnetic_order": "ferromagnetic", "net_spin_moment_μB_per_formula_unit": 4.93, "largest_atomic_spin_moment_μB": 2.62}, "notes_on_the_results": {"notes": ["Relaxed Fe₂CoSi: space group F-43m, 4 atoms in the primitive cell, 10.57 Å³ per atom, 7.81 g/cm³", "Neighbours: Fe1 has 4 Fe at 2.39 Å, 4 Si at 2.39 Å and 6 Co at 2.76 Å. Fe2 has 4 Co at 2.39 Å, 4 Fe at 2.39 Å and 6 Si at 2.76 Å. Co has 10 Fe (4 at 2.39 and 6 at 2.76 Å) and 4 Si at 2.39 Å. Si has 10 Fe (4 at 2.39 and 6 at 2.76 Å) and 4 Co at 2.39 Å. The shortest Co–Co distance is 3.91 Å and Si–Si 3.91 Å.", "Formation energy: −0.476 eV per atom, from ferromagnetic bcc Fe (space group Im-3m), ferromagnetic hcp Co (space group P6_3/mmc) and Si (space group Fd-3m).", "Magnetism: ferromagnetic, with a net moment of 4.93 μB per formula unit (μ₀M = 1.359 T). The moments within atomic spheres, whose radii are about 0.4 of each atom's shortest bond and so grow with it, are Fe1 1.36, Fe2 2.62, Co 1.07, Si −0.04 μB.", "This is the lowest state found from 17 collinear starts. On the structure relaxed from parallel spins, rougher runs with fewer k-points give the states these energies in meV per Fe or Co atom, by the share of pairs that are opposed: parallel, 0; 1/4 of Fe1–Fe2 at 2.39 Å and 1/3 of Co–Fe1 at 2.76 Å (0.8 μB on Co), +107; 1/4 of Fe1–Fe2 at 2.39 Å and half of Co–Fe1 at 2.76 Å (0.7 μB on Co), +126. With each relaxed and with the full k-points, the best other state of short period lies 124 meV per Fe or Co atom higher. An order that turns over less often, as with two layers up and two down, or unevenly, as with one spin in four, lies closer to parallel spins, at +107 meV per Fe or Co atom in the rougher runs, but isn't counted as the best other state. The list leaves out further states, from +153 up.", "Band gap (revPBE+D3): none, so it is a metal. The density of states at the Fermi level, averaged over about 0.1 eV, is 0.35 per eV per atom. Its spin polarisation is 71%, in favour of the majority spin."]}, "run_times": {"this_calculation": ["The learned potential PET-OMat, first guess at the structure, which DFT may not use (4 atoms): 11 s on 4 vCPUs (AMD EPYC).", "revPBE+D3 single point, 10 runs: from 4 s (4 atoms, 6×6×6 k-mesh, spin-polarised) to 14 s (8 atoms, 512 k-points, spin-polarised, light settings) on 4 vCPUs (AMD EPYC), summing to 79 s.", "revPBE+D3 relaxation, 2 runs (4 atoms, spin-polarised): 11 s (1,024 k-points, 6 steps) and 18 s (17×17×17 k-mesh, 5 steps) on 4 vCPUs (AMD EPYC).", "revPBE+D3 relaxation (8 atoms, 500 k-points, spin-polarised, 6 steps): 9 s on 16 vCPUs (AMD EPYC).", "revPBE+D3 single point, 10 runs (spin-polarised, light settings): from 5 s (4 atoms, 9×9×9 k-mesh) to 92 s (8 atoms, 512 k-points) on 4 vCPUs (AMD EPYC), summing to 6.2 min.", "revPBE+D3 single point (16 atoms, 256 k-points, spin-polarised, light settings): 48 s on 16 vCPUs (AMD EPYC).", "revPBE+D3 single point with band energies (4 atoms, 17×17×17 k-mesh, bands at 177 k-points, spin-polarised): 34 s on 4 vCPUs (AMD EPYC).", "s-dftd3, D3 dispersion energies at several volumes (4 atoms): 1 s on 4 vCPUs (AMD EPYC).", "Together these used 50 vCPU-minutes."]}}